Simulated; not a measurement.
{"formula": "CaVSb2O8", "space_group": "Cmmm", "property": "electronic permittivity and Born charges", "method": {"name": "HSE06 perturbation theory, with the ions held, on the structure from r²SCAN+U (U = 1 eV on V), in its magnetic order", "program": "dft", "known_error": "In our tests of HSE06 on 15 magnetic insulators, beside four in which it gave no value or didn't finish, the electronic permittivity was typically 6% from the measured one, and no crystal's mean error was much over 10%, except in two compounds of Eu, whose values were 20 and 51% too high."}, "notes": ["The indices and the reflectance, at normal incidence, hold well below the gap and above the vibrations, and the polarisability is by Clausius and Mossotti's relation. A single permittivity is a mean over directions, and the single index and the reflectance follow from the mean electronic permittivity. The principal indices are listed lowest first, and the birefringence is their spread.", "Tensors have x along a and y in the plane of a and b, and a Born tensor is that of the atom at its site's listed position, with a row for each direction of the field. An element's sites are numbered in the structure's order.", "The structure's stability wasn't tested in HSE06.", "The values leave out spin–orbit coupling.", "The remaining notes are on the crystal's structure and ground state.", "r²SCAN+U can choose the wrong magnetic order, or give one to a crystal that really has none.", "A U can give moments to a compound with one d electron that really has none, as it does the metal SrVO₃, and VO₂, whose ions really pair."], "caution": "Some of these results are doubtful; see the notes after them.", "structure": {"cell": {"a": 6.561, "b": 6.913, "c": 6.27}, "sites": [["Ca", "2a", 0, 0, 0], ["V", "2d", 0, 0, 0.5], ["Sb", "4l", 0, 0.5, 0.2551], ["O", "4i", 0, 0.3234, 0], ["O", "4j", 0, 0.3031, 0.5], ["O", "8o", 0.2036, 0, 0.2857]], "relaxed_in": "r²SCAN+U (U = 1 eV on V)", "starting_structure": "a calculated one from the Alexandria database"}, "values": {"electronic_permittivity": 4.4, "refractive_index": 2.1, "principal_refractive_indices": [1.973, 2.135, 2.179], "birefringence": 0.206, "reflectance_below_the_gap": 0.126, "electronic_polarisability_Å3_per_formula_unit": 18.0, "electronic_permittivity_tensor": [[4.75, 0, 0], [0, 3.89, 0], [0, 0, 4.56]], "born_charges_e": [{"site": "Ca", "mean": 2.51, "tensor": [[1.91, 0, 0], [0, 2.57, 0], [0, 0, 3.06]]}, {"site": "V", "mean": 5.65, "tensor": [[6.39, 0, 0], [0, 5.14, 0], [0, 0, 5.42]]}, {"site": "Sb", "mean": 5.27, "tensor": [[6.03, 0, 0], [0, 4.02, 0], [0, 0, 5.75]]}, {"site": "O1", "mean": -2.14, "tensor": [[-1.44, 0, 0], [0, -2.02, 0], [0, 0, -2.96]]}, {"site": "O2", "mean": -2.19, "tensor": [[-1.41, 0, 0], [0, -3.4, 0], [0, 0, -1.77]]}, {"site": "O3", "mean": -2.51, "tensor": [[-3.66, 0, 1.37], [0, -1.23, 0], [1.0, 0, -2.63]]}]}, "ground_state": {"method": "r²SCAN+U", "program": "dft", "energy_above_hull_meV_per_atom": 122, "magnetic_order": "antiferromagnetic"}, "notes_on_the_results": {"notes": ["Where the gap without exact exchange is narrow or closed, as it is here, HSE06's electronic permittivity can be far off."]}, "run_times": {"this_property": ["HSE06 single point (24 atoms, 32 k-points, spin-polarised): 2.4 min on 16 vCPUs (AMD EPYC).", "HSE06 DFPT permittivity and Born charges with their ground state (24 atoms, 32 k-points, further k-points of its own for the field's response, spin-polarised): 8.5 min on 32 vCPUs (Intel Xeon).", "Together these used 5.2 vCPU-hours."]}}